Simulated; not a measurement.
{"material": "amorphous SiO₂/largely crystalline HfO₂ with an oxide layer of 75% C and 25% Ag", "family": "dipole layers between amorphous silica and largely crystalline hafnia", "design": {"dopant": "C", "codopant": "Ag", "share": 25}, "added_cations_1e14_per_cm2": {"Ag": 1.81, "C": 5.44}, "method": "Learned potentials made this structure. NEP89 quenched the two films, and PET-MAD relaxed them, and then, with every mass set to 25 u, melted the middle of the stack at 5000 K, held it at 3200 K for 4.5 ps, cooled it to 1400 K in 9 ps and then to 100 K, and relaxed it. r²SCAN at 500 eV (PAW, Γ point, dipole correction) then relaxed it for up to 12 steps, towards 0.12 eV/Å. Atoms tagged 0 stayed where the potentials put them, and those tagged 2 moved as one body. The undoped stacks' and crystalline oxides' values were calculated beforehand in the DFT code, with the same PAW files. A threshold shift is the vacuum step of a blank, which is the same stack with a layer of HfO₂, less this stack's. In trials with C alone, no chain of bonds joined the silica to the hafnia in 12 of 16 cells. The shift of such a cell is that of two separate faces with the oxide between them, and not of a bonded gate stack. About half of the carbon was free CO₂.", "check_against_measurements": "This method missed its check: for six elements, differences between mean shifts were 0.32 V off, where 0.25 was allowed and predicting no change gives 0.44. That supports a large change's direction, and not its size. The other quantities are unchecked. No measured shift was compared for Ag. No measured shift was compared for C.", "limits": "There is no silicon channel, gate metal or fixed charge, and the layer was put at the interface by hand. The potentials have no explicit long-range electrostatics. PET-MAD's energies favour large dipoles more than r²SCAN's do, so it probably exaggerates differences between layers. The slab's free faces can set its gap. The melt's height is fixed by an assumed volume for each oxide, which the added thickness mostly repeats.", "note": "This is one small glass. Its step scatters from glass to glass by 0.6 to 1.2 V, depending on the layer, so only the mean of many is a prediction. A state's shares are as the DFT code divides it among the atoms, and another division would give other shares.", "zero_of_the_shifts": "The blank only adds HfO₂ to HfO₂, which should shift nothing, yet its vacuum step lies 0.26 ± 0.05 V from that of the stack with no layer, for an unknown cause. So the zero of these shifts is unsure by about that much, and those from the blank were mostly more negative than the measured ones.", "threshold_shift_of_all_cells_V": {"mean": -0.97, "standard_error": 0.121, "cells": 117, "mean_from_the_stack_with_no_layer": -0.696}, "r2SCAN": {"vacuum_step_hafnia_less_silica_eV": -4.221, "slab_gap_eV": 1.437, "highest_filled_state_shares": {"O": 0.96, "Si": 0.04, "Hf": 0.0, "C": 0.0, "Ag": 0.0}, "lowest_empty_state_shares": {"O": 0.39, "Si": 0.0, "Hf": 0.61, "C": 0.0, "Ag": 0.0}, "threshold_shift_V": 2.595, "largest_force_left_eV_per_angstrom": 1.1, "dopants": {"Ag": {"effective_coordination_number": 2.66, "oxygen_bond_angstrom": 2.264, "share_of_its_oxygens_on_Si": 0.8, "share_of_its_oxygens_on_Hf": 0.4}, "C": {"effective_coordination_number": 2.26, "oxygen_bond_angstrom": 1.201, "share_of_its_oxygens_on_Si": 0.0, "share_of_its_oxygens_on_Hf": 0.5}}, "Si_O_Si_bridges": 46, "oxygens_on_one_Si": 5, "O_O_bonds": 0}, "structure_from_the_learned_potentials": {"cell_angstrom": [10.5, 10.5, 30.0], "elements": "O Si O O O O O O O O O O O Si Si Si O O Si Si O O O O Si Si O Si Si O Si O Si O O O O Si O Si Si O O O Si O O O O O Si O O O O O O O Si O Si O Si O O Si Si Si Si O O O O Hf O O O Hf O O O Hf O O Hf O O Hf Hf O O Hf O O O O Hf O O O O Hf Hf O Hf O Hf Hf O Hf O O O Hf O O Hf O O Hf O O O Hf Hf O Hf O O O O Hf Hf O O Hf O O O O O Hf O O C O C O C Ag O O O Ag O C C O O O O O O C O", "tags": "100110001110111100110010000011100110110001111101011010011110000111001100121121222111221122211111122121222221211212221121221121112212211221112221111111111111111111111", "positions_angstrom": [[7.626, 8.875, 12.2], [8.002, 7.991, 6.125], [7.133, 3.147, 7.496], [7.907, 6.616, 9.591], [1.281, 4.52, 10.219], [8.863, 3.274, 5.588], [6.727, 7.056, 5.738], [1.797, 2.548, 8.575], [10.237, 8.273, 12.28], [5.306, 5.7, 13.059], [1.607, 7.11, 10.597], [3.029, 1.208, 6.661], [9.057, 0.292, 11.528], [6.33, 9.825, 11.913], [9.589, 1.79, 11.79], [2.662, 6.028, 17.452], [7.755, 9.486, 5.463], [6.931, 1.698, 5.239], [5.047, 4.918, 11.681], [3.582, 9.348, 12.313], [6.109, 5.636, 7.871], [7.339, 0.576, 7.599], [2.182, 2.021, 10.985], [2.779, 5.827, 8.476], [5.842, 5.8, 6.284], [6.678, 1.872, 8.366], [9.803, 2.257, 8.044], [6.895, 0.259, 6.041], [4.787, 9.072, 9.556], [3.654, 7.212, 16.947], [1.255, 8.321, 11.625], [10.271, 7.116, 8.256], [10.006, 3.238, 6.725], [2.996, 0.309, 12.78], [5.563, 3.341, 11.928], [5.298, 10.439, 6.043], [6.05, 5.296, 10.483], [6.75, 2.287, 11.551], [10.113, 4.796, 7.171], [2.876, 5.554, 6.877], [8.895, 7.682, 8.914], [6.952, 2.096, 9.951], [8.248, 2.659, 12.202], [6.03, 9.819, 10.305], [9.082, 9.187, 11.525], [10.213, 2.523, 10.512], [8.03, 8.326, 7.71], [3.568, 5.281, 11.066], [1.516, 6.285, 6.292], [4.566, 9.814, 17.302], [1.688, 0.822, 11.936], [4.183, 9.732, 8.208], [6.381, 0.886, 12.299], [0.881, 2.665, 6.076], [4.234, 6.1, 6.153], [9.26, 8.8, 9.985], [2.446, 8.261, 12.785], [3.634, 9.125, 10.698], [2.347, 5.722, 10.059], [3.01, 3.944, 6.683], [10.464, 6.344, 6.832], [6.355, 4.455, 5.469], [4.367, 0.51, 7.246], [0.396, 1.447, 12.771], [5.109, 9.166, 12.811], [6.339, 6.314, 9.296], [2.219, 2.569, 6.995], [7.271, 3.165, 5.883], [1.203, 2.916, 10.005], [5.304, 7.568, 9.327], [9.401, 7.14, 5.826], [5.075, 1.674, 8.149], [7.368, 9.994, 21.202], [9.183, 10.05, 24.333], [1.27, 6.062, 16.631], [0.333, 9.733, 20.871], [5.683, 8.586, 22.94], [8.993, 5.92, 20.587], [2.183, 0.809, 22.753], [2.184, 3.334, 22.941], [7.434, 0.843, 24.709], [3.855, 8.349, 18.871], [9.046, 9.442, 19.078], [9.473, 4.073, 20.1], [7.432, 7.468, 23.23], [3.932, 6.094, 24.701], [7.539, 2.658, 15.909], [3.733, 3.198, 19.377], [2.184, 10.051, 24.334], [3.934, 8.902, 24.761], [9.181, 0.804, 22.75], [5.87, 0.588, 20.588], [9.163, 1.716, 19.084], [7.507, 7.184, 21.131], [5.66, 2.414, 19.185], [5.537, 7.404, 19.022], [7.613, 3.091, 19.352], [3.934, 0.844, 24.704], [2.184, 8.584, 22.942], [5.334, 4.37, 15.712], [5.684, 6.06, 22.748], [2.401, 5.826, 20.746], [3.933, 2.219, 23.234], [9.183, 3.329, 22.945], [5.684, 4.803, 24.33], [7.43, 3.654, 24.76], [3.932, 7.47, 23.231], [0.401, 2.835, 19.281], [7.432, 8.902, 24.756], [9.949, 5.394, 17.043], [3.834, 1.902, 21.072], [0.435, 3.651, 24.76], [7.48, 2.037, 21.086], [5.684, 10.052, 24.333], [9.185, 8.581, 22.942], [0.431, 6.092, 24.71], [9.067, 0.393, 20.708], [3.839, 7.344, 21.017], [9.187, 6.053, 22.749], [2.226, 0.452, 20.573], [2.178, 6.058, 22.751], [3.934, 3.653, 24.759], [1.8, 4.101, 20.089], [0.339, 8.355, 19.436], [0.433, 7.464, 23.235], [2.23, 6.826, 18.938], [5.736, 6.288, 20.596], [4.196, 9.989, 20.122], [0.434, 8.9, 24.761], [7.433, 6.095, 24.701], [7.135, 4.92, 20.058], [2.183, 4.802, 24.333], [7.432, 2.216, 23.235], [0.442, 6.958, 20.984], [8.046, 4.143, 17.53], [0.434, 2.216, 23.234], [5.683, 3.336, 22.939], [9.664, 6.612, 18.717], [4.222, 4.816, 20.519], [0.495, 1.748, 21.075], [5.686, 0.81, 22.752], [9.184, 4.801, 24.333], [0.431, 0.841, 24.705], [1.491, 1.169, 15.879], [8.06, 3.682, 16.265], [1.974, 9.399, 19.012], [4.934, 3.338, 16.052], [2.123, 3.138, 14.83], [7.867, 9.552, 18.307], [7.272, 5.013, 13.777], [2.224, 1.761, 19.019], [5.96, 10.384, 15.541], [8.734, 4.546, 15.499], [4.36, 6.68, 14.798], [4.521, 2.318, 16.413], [5.298, 10.089, 16.426], [10.071, 8.122, 15.219], [0.247, 3.747, 17.53], [9.536, 7.084, 15.309], [1.23, 9.925, 11.157], [0.108, 9.133, 15.165], [7.767, 8.868, 17.315], [7.021, 10.441, 18.734], [1.797, 2.152, 15.348], [3.324, 4.605, 17.851]]}, "structure_after_r2SCAN": {"cell_angstrom": [10.5, 10.5, 30.0], "elements": "O Si O O O O O O O O O O O Si Si Si O O Si Si O O O O Si Si O Si Si O Si O Si O O O O Si O Si Si O O O Si O O O O O Si O O O O O O O Si O Si O Si O O Si Si Si Si O O O O Hf O O O Hf O O O Hf O O Hf O O Hf Hf O O Hf O O O O Hf O O O O Hf Hf O Hf O Hf Hf O Hf O O O Hf O O Hf O O Hf O O O Hf Hf O Hf O O O O Hf Hf O O Hf O O O O O Hf O O C O C O C Ag O O O Ag O C C O O O O O O C O", "tags": "100110001110111100110010000011100110110001111101011010011110000111001100121121222111221122211111122121222221211212221121221121112212211221112221111111111111111111111", "positions_angstrom": [[7.378, 8.773, 12.244], [8.002, 7.991, 6.125], [7.133, 3.147, 7.496], [7.879, 6.597, 9.596], [0.848, 4.354, 9.885], [8.863, 3.274, 5.588], [6.727, 7.056, 5.738], [1.797, 2.548, 8.575], [9.949, 8.063, 12.321], [5.149, 5.564, 12.805], [1.338, 6.817, 10.656], [3.029, 1.208, 6.661], [8.779, 0.199, 11.598], [6.08, 9.732, 11.952], [9.29, 1.732, 11.801], [2.756, 5.681, 16.88], [7.755, 9.486, 5.463], [6.931, 1.698, 5.239], [4.785, 4.742, 11.466], [3.29, 9.256, 12.189], [6.109, 5.636, 7.871], [7.339, 0.576, 7.599], [1.359, 1.626, 10.535], [2.779, 5.827, 8.476], [5.842, 5.8, 6.284], [6.678, 1.872, 8.366], [9.803, 2.257, 8.044], [6.895, 0.259, 6.041], [4.664, 8.993, 9.542], [3.744, 6.912, 16.501], [0.98, 8.059, 11.624], [10.271, 7.116, 8.256], [10.006, 3.238, 6.725], [2.675, 0.245, 12.518], [5.272, 3.177, 11.763], [5.298, 10.439, 6.043], [5.887, 5.187, 10.377], [6.507, 2.151, 11.536], [10.113, 4.796, 7.171], [2.876, 5.554, 6.877], [8.895, 7.682, 8.914], [6.897, 1.992, 9.973], [7.925, 2.542, 12.359], [5.833, 9.78, 10.353], [8.852, 9.088, 11.572], [9.63, 2.603, 10.522], [8.03, 8.326, 7.71], [3.266, 4.957, 10.938], [1.516, 6.285, 6.292], [4.764, 9.395, 16.776], [1.274, 0.619, 11.723], [4.183, 9.732, 8.208], [6.112, 0.793, 12.347], [0.881, 2.665, 6.076], [4.234, 6.1, 6.153], [9.119, 8.788, 10.024], [2.21, 8.145, 12.747], [3.43, 8.948, 10.6], [2.035, 5.444, 9.927], [3.01, 3.944, 6.683], [10.464, 6.344, 6.832], [6.355, 4.455, 5.469], [4.367, 0.51, 7.246], [0.123, 1.329, 12.725], [4.799, 9.111, 12.796], [6.309, 6.285, 9.297], [2.219, 2.569, 6.995], [7.271, 3.165, 5.883], [0.455, 2.698, 9.485], [5.274, 7.529, 9.338], [9.401, 7.14, 5.826], [5.075, 1.674, 8.149], [7.53, 9.547, 20.594], [9.332, 9.576, 23.711], [1.393, 5.774, 16.025], [0.46, 9.302, 20.287], [5.832, 8.112, 22.318], [9.128, 5.448, 19.973], [2.332, 0.335, 22.131], [2.333, 2.861, 22.319], [7.583, 0.369, 24.087], [4.021, 7.91, 18.374], [9.22, 9.036, 18.44], [9.627, 3.614, 19.524], [7.581, 6.994, 22.607], [4.08, 5.62, 24.079], [7.551, 2.373, 16.297], [3.862, 2.74, 18.714], [2.332, 9.578, 23.712], [4.083, 8.428, 24.139], [9.33, 0.33, 22.128], [6.039, 0.162, 19.974], [9.321, 1.298, 18.432], [7.65, 6.721, 20.523], [5.788, 1.961, 18.621], [5.704, 6.948, 18.445], [7.739, 2.643, 18.624], [4.082, 0.37, 24.082], [2.332, 8.11, 22.32], [5.127, 3.518, 14.891], [5.833, 5.586, 22.126], [2.543, 5.351, 20.126], [4.082, 1.745, 22.612], [9.332, 2.856, 22.323], [5.832, 4.329, 23.708], [7.579, 3.18, 24.138], [4.081, 6.996, 22.609], [0.532, 2.427, 18.625], [7.581, 8.428, 24.134], [10.066, 5.136, 16.43], [3.946, 1.482, 20.453], [0.583, 3.177, 24.138], [7.651, 1.587, 20.431], [5.833, 9.579, 23.711], [9.334, 8.107, 22.32], [0.579, 5.618, 24.088], [9.204, -0.015, 20.069], [3.986, 6.881, 20.416], [9.336, 5.579, 22.127], [2.357, 0.036, 19.952], [2.326, 5.584, 22.129], [4.083, 3.179, 24.137], [1.946, 3.63, 19.494], [0.507, 7.918, 18.87], [0.582, 6.99, 22.613], [2.301, 6.409, 18.391], [5.896, 5.786, 19.98], [4.359, 9.563, 19.584], [0.583, 8.427, 24.139], [7.582, 5.621, 24.079], [7.273, 4.389, 19.597], [2.332, 4.328, 23.711], [7.581, 1.742, 22.613], [0.585, 6.521, 20.42], [8.144, 4.289, 17.217], [0.582, 1.742, 22.612], [5.832, 2.862, 22.317], [9.852, 6.236, 18.156], [4.356, 4.358, 19.874], [0.629, 1.317, 20.446], [5.835, 0.336, 22.13], [9.332, 4.327, 23.711], [0.58, 0.367, 24.083], [1.152, 0.962, 15.578], [8.079, 3.507, 16.125], [2.146, 8.978, 18.471], [4.693, 2.667, 15.531], [1.996, 2.816, 14.469], [8.017, 9.102, 17.746], [7.208, 4.766, 13.175], [2.343, 1.323, 18.39], [6.272, 10.203, 15.22], [8.679, 4.028, 15.109], [4.359, 6.485, 14.462], [4.264, 1.808, 16.196], [5.557, 9.779, 16.003], [9.765, 7.911, 14.911], [0.299, 3.462, 16.956], [9.452, 6.774, 14.885], [0.895, 9.624, 11.118], [-0.413, 9.007, 15.031], [7.817, 8.345, 16.827], [7.21, 10.047, 18.156], [1.557, 1.883, 15.001], [3.411, 4.254, 17.261]]}, "run_times": ["melt and quench of 2 cells with the learned potential PET-MAD, 64 runs (165 atoms): 2,186 to 5,695 s each on 4 vCPUs (AMD EPYC, Intel Xeon).", "r²SCAN relaxation, 126 runs (165 atoms): 220 to 1,682 s each on 16 vCPUs (AMD EPYC, Intel Xeon).", "HSE06 single point, 4 runs (165 atoms): 579 to 944 s each on 16 vCPUs (AMD EPYC, Intel Xeon)."]}